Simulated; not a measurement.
{"material": "amorphous Ge₂₉Sn₁₂Si₉Te₅₀", "nominal_atomic_percent": {"Ge": 29.0, "Si": 9.0, "Sn": 12.0, "Te": 50.0}, "how_its_cells_were_made": "A learned potential (a NEP) cooled 6 melts of about 100 atoms (starting temperature 1200 K) at 0.7 K/ps, under 0.3 GPa, and another, PET-MAD, annealed them. VASP, in r²SCAN+rVV10 without spin, then relaxed each glass's atoms and volume at 0 K. The melts were cooled under a load, which was chosen to bring six trial glasses near their measured densities. So fast a quench leaves more disorder than a real glass has, and the composition may really crystallise or unmix.", "cell": "Number 6 of 6. One cell's values scatter about the glass's.", "atoms_in_the_cell": {"Ge": 29, "Si": 9, "Sn": 12, "Te": 50}, "structure": {"method": "A learned potential's quench, last relaxed in r²SCAN+rVV10 by our DFT code.", "cubic_cell_side_angstrom": 14.651, "positions_angstrom": {"Ge": [[6.83, 13.48, 8.95], [0.65, 8.4, 12.54], [11.83, 10.67, 6.39], [7.0, 2.38, 12.52], [7.03, 2.51, 10.05], [0.14, 2.63, 0.6], [2.41, 1.22, 6.0], [7.82, 12.43, 12.05], [2.41, 9.37, 14.18], [1.08, 12.19, 7.69], [5.52, 7.66, 5.18], [13.55, 5.14, 10.35], [7.63, 12.04, 6.98], [10.2, 11.54, 13.0], [9.39, 7.12, 14.29], [1.46, 8.41, 3.52], [13.06, 11.96, 10.71], [14.6, 1.02, 11.22], [12.54, 8.87, 2.13], [11.46, 7.81, 12.9], [11.13, 8.41, 10.44], [1.48, 2.51, 2.69], [6.08, 6.13, 7.75], [14.06, 4.67, 13.89], [9.88, 6.96, 8.79], [13.56, 6.65, 12.4], [14.58, 9.96, 10.79], [10.21, 1.69, 6.02], [8.87, 9.66, 3.64]], "Si": [[12.71, 2.36, 3.69], [1.24, 4.54, 10.25], [14.13, 5.68, 2.82], [8.36, 0.18, 0.37], [14.58, 3.73, 4.07], [4.85, 3.93, 3.9], [6.72, 13.67, 13.83], [8.95, 3.62, 9.14], [2.4, 7.22, 11.43]], "Sn": [[4.43, 6.44, 1.88], [9.52, 14.09, 4.26], [6.84, 6.38, 11.81], [3.67, 11.31, 4.76], [3.13, 13.26, 10.86], [7.56, 9.33, 6.4], [14.02, 12.69, 3.3], [8.62, 4.27, 0.94], [12.33, 5.05, 7.67], [14.58, 13.27, 14.56], [5.16, 0.23, 2.98], [8.0, 10.88, 1.37]], "Te": [[5.62, 11.7, 10.53], [13.36, 8.56, 8.97], [9.5, 5.0, 11.16], [8.76, 14.41, 10.46], [7.75, 1.63, 2.36], [0.54, 10.38, 1.88], [2.28, 6.52, 8.98], [12.44, 13.68, 12.57], [13.64, 7.49, 4.49], [10.13, 12.84, 6.98], [5.03, 0.72, 13.11], [12.23, 5.3, 1.2], [11.12, 2.37, 8.54], [10.83, 3.84, 4.48], [9.98, 13.08, 1.17], [5.54, 12.14, 0.81], [12.58, 0.45, 5.33], [5.35, 4.61, 9.93], [0.21, 3.88, 6.52], [1.31, 6.64, 1.33], [2.36, 12.03, 13.45], [5.12, 9.11, 2.84], [4.35, 8.57, 12.19], [9.88, 7.57, 2.33], [11.38, 10.97, 3.62], [2.12, 10.64, 9.54], [0.6, 10.95, 5.46], [4.28, 9.43, 6.85], [12.9, 3.09, 11.99], [5.13, 1.96, 5.47], [1.39, 1.04, 13.63], [6.16, 4.43, 13.97], [12.58, 1.4, 1.33], [13.69, 13.5, 8.65], [10.39, 8.38, 6.39], [3.31, 13.47, 7.11], [1.84, 0.05, 3.52], [6.97, 5.22, 3.4], [1.79, 2.22, 9.53], [8.22, 4.66, 6.98], [3.35, 5.79, 4.7], [10.62, 10.98, 10.29], [7.44, 8.16, 9.12], [3.84, 3.09, 1.69], [12.32, 10.06, 13.96], [6.8, 12.73, 4.54], [2.33, 4.88, 12.55], [5.29, 0.93, 8.96], [8.21, 9.44, 13.54], [9.43, 1.83, 13.42]]}}, "density": {"method": "The volume that VASP's r²SCAN+rVV10 gave after the learned potential's quench.", "known_error": "It was about 4% under the measured density in 32 chalcogenide glasses and films.", "g_per_cm3": 5.37}, "thermal_conductivity": {"method": "Calculated by the harmonic theory of Allen and Feldman, in r²SCAN+rVV10 without spin, by our plane-wave PAW DFT code. That relaxed the cell's atoms again at its volume, to 0.003 eV/Å, and found its force constants by perturbation theory, at 300 eV and Γ. They were interpolated to 4×4×4 wavevectors, with the long-ranged forces of the Born charges. A mode's diffusivity sums its couplings to the others by the heat flux, and we gave that sum's delta function a Gaussian's standard deviation of 0.32 meV, which is four spacings of the lower half of the modes. The modes have Bose–Einstein statistics, and the structure is frozen at every temperature. Anharmonicity, the long free paths of sound waves, any electrons' heat and a film's interfaces are left out.", "known_error": "It usually reads low, and it failed its check on changes. For about 35 chalcogenide glasses and films at room temperature, it gave a median of about 0.75 of the measured value, and 0.6 to 1.15 for eight in ten. Most bulk selenides read about 0.7, as did Ge₂Sb₂Te₅, the best-measured film, while one laboratory's films and two Te-rich glasses mostly read high. It followed the changes among bulk Ge–Ga–Se glasses, but among like tellurides it did worse than assuming none. Other temperatures are unchecked, and many such glasses soften or crystallise below 600 K.", "at_300_k_w_per_m_k": 0.151, "along_x_y_and_z_at_300_k_w_per_m_k": [0.138, 0.168, 0.147], "by_temperature_w_per_m_k": {"100 K": 0.141, "150 K": 0.147, "200 K": 0.149, "250 K": 0.15, "300 K": 0.151, "400 K": 0.151, "500 K": 0.152, "600 K": 0.152}}, "dielectric_response": {"method": "Perturbation theory in r²SCAN+rVV10 by our DFT code, on one shifted k-point, with the ions' part from the harmonic modes at Γ. One soft mode can dominate that part in a cell.", "known_error": "These weren't checked against measurements, and defect levels in a quenched cell's gap can inflate them. In 99 chalcogenide cells the electronic constant was a median 6% above that of a method in VASP, and the static one 9%. In this cell, the program warned that the k-points may be too few for this response.", "electronic_dielectric_constant": 16.8, "static_dielectric_constant": 33.5, "mean_born_charges_e": {"Ge": 1.81, "Si": 1.59, "Sn": 3.4, "Te": -2.15}}, "run_times": ["r²SCAN+rVV10 relaxation, perturbation theory with a field and Allen–Feldman sums in our DFT code (100 atoms): 1,182 s on 16 vCPUs (AMD EPYC)."]}